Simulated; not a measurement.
{"formula": "Ca6N3I2Br", "space_group": "P-3m1", "property": "relaxed structure and formation energy", "method": {"name": "r²SCAN", "program": "dft", "known_error": "On compounds other than oxides and halides in our tests, it missed measured formation enthalpies by 0.06 eV per atom and volumes by 1.6% on average. Its competing phases and elements may have used any of our builds. Put on one zero, their energies agreed within 0.13 meV per atom in nine of ten, but about one magnetic run in fifty ended in another state."}, "notes": ["A learned potential took the relaxation's first steps, and DFT finished it. No distortion of lower symmetry was looked for, except any that an order of spins or orbitals brings, so the crystal may be unstable against one.", "The values with spin–orbit coupling rest on a further run, with no atom moved. All the others leave it out.", "The hull is built from a list of measured and predicted phases of these elements, in the same method. Most of those were relaxed by a learned potential and then loosely by DFT, which in a few left the potential's cell as it was.", "A label such as Ca1 counts that element's sites, in the structure's order.", "Our list of phases has no other structure of this formula, so none was compared.", "The gap in r²SCAN is typically 20 to 30% too narrow, by our tests.", "With spin–orbit coupling a gap in r²SCAN is usually too narrow, so it needn't be nearer the real one than the gap without."], "structure": {"cell": {"a": 3.772, "c": 21.379}, "sites": [["Ca", "2c", 0, 0, 0.285], ["Ca", "2d", "1/3", "2/3", 0.056], ["Ca", "2d", "1/3", "2/3", 0.6029], ["N", "1a", 0, 0, 0], ["N", "2d", "1/3", "2/3", 0.3411], ["I", "2d", "1/3", "2/3", 0.8295], ["Br", "1b", 0, 0, 0.5]], "relaxed_in": "r²SCAN", "before_relaxation": {"source": "a calculated one, made by putting other elements into a structure from the Materials Project or the Crystallography Open Database and relaxing it with the learned potential PET-OMat", "space_group": "P-3m1", "cell": {"a": 3.789, "c": 21.606}, "sites": [["Ca", "2c", 0, 0, 0.2847], ["Ca", "2d", "1/3", "2/3", 0.0559], ["Ca", "2d", "1/3", "2/3", 0.6033], ["N", "1a", 0, 0, 0], ["N", "2d", "1/3", "2/3", 0.3405], ["I", "2d", "1/3", "2/3", 0.8296], ["Br", "1b", 0, 0, 0.5]]}}, "values": {"formation_energy_eV_per_atom": -1.462, "energy_above_hull_meV_per_atom": 4, "cohesive_energy_eV_per_atom": 4.02, "band_gap_eV": 2.74, "gap_is_direct": false, "least_direct_gap_eV": 2.81, "density_g_per_cm3": 3.88, "volume_Å3_per_atom": 21.96, "magnetic_order": "none", "formation_energy_with_spin_orbit_eV_per_atom": -1.457, "band_gap_with_spin_orbit_eV": 2.58, "least_direct_gap_with_spin_orbit_eV": 2.8, "dimensions_of_bonding": 3, "is_polar": false, "nearest_neighbours_Å": {"Ca–N": 2.49, "Ca–Br": 3.1, "Ca–I": 3.28}, "neighbours": {"Ca1 and Ca2": "3 N at 2.49 Å, 3 Ca at 3.24 Å and 3 I at 3.28 Å [CaN₃I₃ octahedron, angles 70 to 99°]", "Ca3": "3 N at 2.49 Å and 3 Br at 3.10 Å [CaN₃Br₃ octahedron, angles 75 to 99°]", "N1 and N2": "6 Ca at 2.49 Å", "I": "6 Ca at 3.28 Å", "Br": "6 Ca at 3.10 Å"}, "lowest_mixture_of_other_formulas": [{"formula": "Ca2NI", "space_group": "P6_3/mmc", "share_of_atoms": 0.667, "formation_energy_eV_per_atom": -1.38, "structure_is_from": "the Materials Project"}, {"formula": "Ca2NBr", "space_group": "R-3m", "share_of_atoms": 0.333, "formation_energy_eV_per_atom": -1.641, "structure_is_from": "the Materials Project"}], "energy_above_that_mixture_meV_per_atom": 4}, "notes_on_the_results": {"notes": ["Through their 3 N and 3 I, Ca1 and Ca2 each share edges with 12 Ca, and corners with 6 Ca (Ca–N/I–Ca 180°). Through its 3 N and 3 Br, Ca3 shares edges with 12 Ca, and corners with 6 Ca (Ca–N/Br–Ca 180°).", "The formation energy is relative to fcc Ca, N₂ molecules, solid I₂ and solid Br₂.", "No moments survive from a start with parallel spins.", "The band gap is indirect, from Γ to M. The least direct gap lies at M."]}, "run_times": {"relaxation_and_ground_state": ["The learned potential PET-MAD, first guess at the structure, which DFT may not use (12 atoms): 10 s on 4 vCPUs (AMD EPYC).", "r²SCAN single point, 3 runs (12 atoms): from 4 s (27 k-points) to 19 s (200 k-points) on 4 vCPUs, summing to 32 s.", "r²SCAN relaxation (12 atoms, 36 k-points, 4 steps): 10 s on 4 vCPUs (Intel Xeon Platinum 8488C).", "r²SCAN single point with band energies (12 atoms, 36 k-points, bands at 42 k-points): 3 s on one H100 GPU.", "r²SCAN single point with band energies (12 atoms, 36 k-points, bands at 38 k-points): 10 s on 4 vCPUs (Intel Xeon 6975P-C).", "r²SCAN+SOC single point with band energies (12 atoms, 27 k-points, bands at 9 k-points): 13 s on 4 vCPUs (Intel Xeon 6975P-C).", "r²SCAN+SOC single point with band energies (12 atoms, 27 k-points, with a search for the band edges over many further k-points): 3 s on one H100 GPU.", "Together these used 5.0 vCPU-minutes and 6 s of an H100."]}}